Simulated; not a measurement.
{"formula": "Ho3Ru2Ge3", "space_group": "Cmcm", "property": "surface energy and work function", "of": {"face": "(1 0 0)", "termination": "Ho3Ru2Ge3, with Ho3Ru2Ge3 at 2.11 Å beneath it as cut"}, "method": {"name": "r²SCAN on a slab", "program": "our DFT code", "known_error": "In our r²SCAN tests, work functions were 0.2 eV too low on average and up to 0.7 (37 faces of 16 crystals), and five elements' mean surface energies within 21% of measurement; compounds' are untested."}, "notes": ["The surface stress is rough: in our test on one face of a metal, it went from 0.8 to 1.9 N/m with the mesh and the thickness.", "The cut breaks 18.8 Ho–Ge (2.94 to 3.14 Å), 10.7 Ho–Ru (3.10 to 3.22 Å), 5.4 Ho–Ho (3.74 Å), 5.4 Ru–Ge (2.43 Å) and 2.7 Ru–Ru (3.21 Å) bonds per nm², for the two new faces together.", "The slab is bare and stoichiometric. A learned potential (PET-OMat) chose its cut and starting positions, from which r²SCAN relaxed it. A reconstruction may have been missed, and no other thickness was tried.", "The remaining notes are on the crystal's structure and ground state.", "Ho is calculated as trivalent, with its 4f electrons held in the core, so their moment and levels are left out. Its PAW file is pslibrary's, regenerated with an added f projector that was set by agreement with VASP."], "caution": "Some of these results are doubtful; see the notes after them.", "values": {"surface_energy_J_per_m2": 1.75, "work_function_eV": 4.18, "tensile_surface_stress_averaged_over_directions_N_per_m": 2.3, "outer_atoms_move_out_from_slab_middle_A": {"Ho": {"least": -0.28, "greatest": -0.04}, "Ru": -0.1, "Ge": {"least": 0.18, "greatest": 0.58}}}, "structure": {"cell": {"a": 4.23, "b": 10.752, "c": 13.846}, "sites": [["Ho", "4c", 0, 0.1468, 0.25], ["Ho", "8f", 0, 0.4209, 0.1125], ["Ru", "8f", 0, 0.2866, 0.5822], ["Ge", "4c", 0, 0.8362, 0.25], ["Ge", "8f", 0, 0.1164, 0.0406]], "relaxed_in": "r²SCAN", "starting_structure": "a calculated one from the Materials Project", "slab": {"atoms": 80, "thickness_A": 10.6, "surface_cell": {"a": 10.75, "b": 13.85, "gamma": 90.0}}}, "ground_state": {"method": "r²SCAN", "program": "our DFT code", "energy_above_hull_meV_per_atom": 12, "magnetic_order_without_4f_moments": "none"}, "notes_on_the_results": {"notes": ["Relaxing moves Ge atoms by up to 1.7 Å, so the values are of a face that has rearranged, and may no longer end as it was cut."]}, "run_times": {"this_property": ["The learned potential PET-OMat, first guess at the structure, which DFT may not use (16 atoms): 14 s on 4 vCPUs (Intel Xeon).", "The learned potential PET-OMat, screening and relaxations of candidate slabs, 4 runs: from 44 s (at most 112 atoms, 1 face) to 4.2 min (at most 112 atoms, 13 faces) on 16 vCPUs (AMD EPYC), summing to 7.2 min.", "Our DFT code, r²SCAN relaxation in a fixed cell, 3 runs (cell with vacuum): from 24 s (16 atoms, 81 k-points, 6 steps) to 2.2 min (80 atoms, 12 k-points, 7 steps) on 16 vCPUs, summing to 3.1 min.", "Our DFT code, r²SCAN single point, 6 runs: from 27 s (16 atoms, 676 k-points) to 3.1 min (80 atoms, 24 k-points, cell with vacuum) on 16 vCPUs, summing to 7.5 min.", "Together these used 4.8 vCPU-hours.", "These runs were for 3 cuts of its faces together."]}}